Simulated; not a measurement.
{"material": "amorphous Sn₄₀In₃₆Si₂₄ oxide", "nominal_atomic_percent": {"In": 12.77, "O": 64.54, "Si": 8.51, "Sn": 14.18}, "how_its_cells_were_made": "The learned potential PET-MAD-S 1.6 cooled 6 melts of about 99 atoms (starting temperature 3500 to 4300 K) at 77 to 95 K/ps, with its pressure corrected to DFT's, to 45% of their starting temperature, and then to 300 K in a few ps. VASP, in r²SCAN+rVV10 without spin, then relaxed each glass's atoms and volume at 0 K. Springs kept the hot anions from pairing. So fast a quench leaves more disorder than a real glass has, and the composition may really crystallise or unmix.", "cell": "Number 6 of 6. One cell's values scatter about the glass's.", "atoms_in_the_cell": {"In": 12, "O": 64, "Si": 9, "Sn": 14}, "structure": {"method": "A learned potential's quench, last relaxed in r²SCAN+rVV10 by our DFT code.", "cubic_cell_side_angstrom": 10.82, "positions_angstrom": {"In": [[10.78, 7.23, 5.02], [4.38, 6.44, 7.46], [9.89, 3.08, 9.23], [7.6, 7.31, 5.34], [5.17, 3.12, 6.43], [5.85, 4.92, 3.18], [8.59, 8.51, 0.24], [2.55, 1.39, 0.8], [1.79, 4.47, 7.06], [3.13, 1.0, 3.78], [5.1, 3.51, 10.29], [5.95, 0.15, 1.49]], "O": [[8.04, 4.03, 7.21], [9.95, 7.21, 6.92], [6.87, 1.86, 2.7], [5.96, 4.32, 1.12], [3.93, 4.31, 3.44], [2.68, 5.18, 9.02], [6.53, 4.92, 9.36], [0.14, 9.75, 2.97], [10.65, 4.69, 7.86], [0.51, 0.87, 4.98], [3.34, 9.84, 4.51], [4.71, 8.15, 6.07], [1.84, 0.17, 7.1], [8.76, 5.61, 5.13], [7.07, 9.07, 6.42], [8.3, 0.2, 4.92], [5.93, 1.62, 10.7], [1.06, 9.46, 8.98], [5.35, 9.94, 10.54], [6.79, 1.53, 6.44], [7.84, 9.84, 1.73], [1.93, 5.48, 0.94], [6.58, 6.17, 7.01], [9.59, 1.34, 2.69], [4.62, 1.73, 4.99], [9.32, 6.46, 0.72], [3.03, 3.27, 10.78], [4.44, 10.22, 7.4], [6.94, 7.28, 0.23], [0.63, 1.34, 9.31], [9.22, 3.01, 4.92], [1.43, 3.66, 4.97], [8.56, 3.53, 0.09], [1.68, 1.96, 2.71], [10.27, 9.89, 0.45], [6.09, 6.98, 3.89], [1.99, 10.29, 1.1], [4.43, 8.65, 1.78], [2.65, 7.8, 7.76], [5.4, 7.96, 8.55], [7.92, 4.82, 2.49], [1.73, 6.25, 5.83], [10.04, 10.49, 7.06], [2.85, 8.02, 10.28], [8.91, 1.25, 8.72], [3.9, 4.78, 6.4], [0.67, 6.03, 3.39], [1.02, 9.11, 5.71], [3.19, 7.09, 3.45], [2.27, 2.61, 7.67], [3.14, 0.76, 9.48], [4.17, 1.05, 2.02], [10.37, 3.75, 2.31], [8.81, 9.15, 9.13], [0.5, 6.9, 9.2], [6.61, 10.35, 8.33], [0.48, 4.09, 10.43], [6.67, 3.87, 4.98], [5.06, 2.54, 8.39], [4.4, 6.3, 0.48], [5.94, 10.16, 3.64], [8.72, 6.0, 8.86], [9.11, 8.32, 4.27], [0.95, 7.87, 1.38]], "Si": [[0.68, 9.5, 1.48], [2.02, 1.25, 8.4], [1.72, 8.02, 9.12], [8.24, 4.14, 5.51], [2.06, 4.53, 10.37], [7.45, 5.31, 8.07], [10.21, 6.27, 8.17], [0.52, 10.6, 6.12], [5.74, 9.14, 7.4]], "Sn": [[0.0, 5.55, 1.58], [2.45, 5.29, 4.22], [5.16, 0.64, 9.14], [2.96, 9.24, 6.39], [9.07, 10.16, 3.29], [2.89, 7.27, 1.42], [7.54, 5.36, 0.44], [8.08, 0.14, 7.07], [10.23, 10.48, 9.28], [6.48, 1.08, 4.51], [4.75, 8.49, 3.77], [0.13, 2.52, 3.89], [8.49, 2.91, 2.06], [5.1, 8.01, 10.61]]}}, "density": {"method": "The volume that VASP's r²SCAN+rVV10 gave after the learned potential's quench.", "known_error": "It was 4% from the measured density (root mean square) in 45 oxide glasses and dense films.", "g_per_cm3": 5.66}, "thermal_conductivity": {"method": "Calculated by the harmonic theory of Allen and Feldman, in r²SCAN+rVV10 without spin, by our plane-wave PAW DFT code. That relaxed the cell's atoms again at its volume, to 0.003 eV/Å, and found its force constants by perturbation theory, at 500 eV and Γ. They were interpolated to 4×4×4 wavevectors, with the long-ranged forces of the Born charges. A mode's diffusivity sums its couplings to the others by the heat flux, and we gave that sum's delta function a Gaussian's standard deviation of 1.2 meV, which is four spacings of the lower half of the modes. The modes have Bose–Einstein statistics, and the structure is frozen at every temperature. Anharmonicity, the long free paths of sound waves, any electrons' heat and a film's interfaces are left out.", "known_error": "It usually reads low, and it failed its check on films. For about 55 bulk oxide glasses at room temperature, it gave a median 0.8 of the measured value, and 0.65 to 1.1 for eight in ten. About a quarter of those were measured as diffusivities, which we multiplied by our own heat capacities. For 19 oxide and nitride films the median was 0.8 too, but that range was 0.5 to 1.6, and it predicted the changes between one laboratory's films no better than assuming none. In–Zn and In–Ga–Zn oxides read 0.45 to 0.75, and no oxide of Hf or Zr could be checked. Other temperatures are nearly unchecked, and the cold values can be much lower still, as Si₃N₄'s was at 100 K.", "cautions": ["Some of these results are doubtful; see the notes after them."], "at_300_k_w_per_m_k": 0.718, "along_x_y_and_z_at_300_k_w_per_m_k": [0.744, 0.723, 0.687], "by_temperature_w_per_m_k": {"100 K": 0.418, "150 K": 0.541, "200 K": 0.622, "250 K": 0.679, "300 K": 0.718, "400 K": 0.767, "500 K": 0.795, "600 K": 0.811}, "notes_on_the_results": {"cautions": ["In this cell, some interpolated modes away from Γ are imaginary, and are left out."]}}, "dielectric_response": {"method": "Perturbation theory in r²SCAN+rVV10 by our DFT code, on a shifted 2×2×2 mesh, with the ions' part from the harmonic modes at Γ. One soft mode can dominate that part in a cell.", "known_error": "These weren't themselves checked against measurements. In 356 oxide cells both constants were a median 2% above those of a method in VASP, whose static constant erred by about 25% against measured oxides. That one was 1.6 to 1.8 times too high for five of nine films with much La or Zr, and only 0.4 to 0.6 of the four highest measured constants, those of Nb₂O₅, SrTa₂O₆, LaLuO₃ and a bismuth borate.", "electronic_dielectric_constant": 3.83, "static_dielectric_constant": 14.6, "mean_born_charges_e": {"In": 3.34, "O": -1.98, "Si": 3.38, "Sn": 4.02}}, "run_times": ["r²SCAN+rVV10 relaxation, perturbation theory with a field and Allen–Feldman sums in our DFT code (99 atoms): 649 s on 16 vCPUs (AMD EPYC)."]}